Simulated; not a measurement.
{"formula": "La2MgCoO6", "space_group": "R-3", "property": "band gap and magnetic moments under pressure", "method": {"name": "r²SCAN+U (U = 2.3 eV on Co), from cells of slightly less and more volume with the shape and atoms relaxed, at 0 K", "program": "dft", "known_error": "In our tests of r²SCAN on nine mostly stiff crystals without moments, the gap's dE/d ln V was on average 1.0 eV from the measured one and its dE/dP 7 meV per GPa, though a soft crystal's error per GPa can be many times that, and those tests say nothing of a magnet's slopes."}, "notes": ["The remaining notes are on the crystal's structure and ground state.", "In our tests on oxides, the gap in r²SCAN with a U missed measured ones by 0.5 eV on average, and was about as often too wide as too narrow.", "r²SCAN+U can choose the wrong magnetic order, or give one to a crystal that really has none."], "structure": {"cell": {"a": 5.487, "c": 13.194}, "sites": [["La", "6c", 0, 0, 0.2507], ["Mg", "3a", 0, 0, 0], ["Co", "3b", 0, 0, 0.5], ["O", "18f", 0.015, 0.4545, 0.2476]], "relaxed_in": "r²SCAN+U (U = 2.3 eV on Co)", "starting_structure": "a calculated one from the Materials Project"}, "values": {"gap_slope_with_pressure_meV_per_GPa": -8.5, "gap_slope_with_log_volume_eV": 1.41, "least_direct_gap_slope_with_log_volume_eV": 1.41, "log_moment_slope_with_log_volume": 1.4, "hydrostatic_bulk_modulus_GPa": 167}, "ground_state": {"method": "r²SCAN+U", "program": "dft", "energy_above_hull_meV_per_atom": 0, "band_gap_eV": 1.87, "magnetic_order": "antiferromagnetic"}, "notes_on_the_results": {"notes": ["With 2% less and more volume (steps of 0.02 in ln V), and the shape and atoms relaxed, in the same magnetic order, the pressure changes by +3.49 and −3.18 GPa, which is a bulk modulus of 167 GPa. Each 1% of volume changes a by 0.35% and c by 0.31%.", "The r²SCAN+U gap changes by −28 meV when squeezed and by +28 meV when stretched, so dE/d ln V is 1.41 eV and dE/dP is −8.5 meV per GPa.", "The gap stays direct, so the least direct gap has nearly the same slope.", "The integral of the spin density's size, which is 0.14 μB per atom, changes by −2.61% when squeezed and by +2.98% when stretched, so d ln m/d ln V is 1.40."]}, "run_times": {"this_property": ["r²SCAN+U relaxation in a fixed cell, 5 runs (20 atoms, 196 k-points, spin-polarised): from 15 s (1 step) to 28 s (4 steps) on 16 vCPUs (AMD EPYC), summing to 1.9 min.", "r²SCAN+U single point with band energies, 3 runs (20 atoms, 196 k-points, bands at 35 k-points, spin-polarised): 18 to 22 s each on 16 vCPUs (AMD EPYC), summing to 61 s.", "Together these used 46 vCPU-minutes."]}}